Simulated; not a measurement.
{"formula": "Mg2NCl", "space_group": "R-3m", "property": "spin–orbit splittings at the band edges", "method": {"name": "r²SCAN with spin–orbit coupling", "program": "dft", "known_error": "In our tests on 11 semiconductors with no atom heavier than tellurium, r²SCAN's split-off energies were typically 5% under the measured ones (in Carrier and Wei, arXiv:cond-mat/0403409), while its gaps are usually too narrow, and its spin splittings have had only one test against measurement (Sakano et al., arXiv:1205.3005)."}, "notes": ["The bands, and so the gap, were made self-consistent with spin–orbit coupling, with no atom moved.", "The crystal has an inversion, which with time reversal keeps every level twofold, so no band's spins are split.", "The remaining notes are on the crystal's structure and ground state.", "The gap in r²SCAN is typically 20 to 30% too narrow, by our tests."], "values": {"r²SCAN_gap_without_the_coupling_eV": 3.12, "r²SCAN_gap_with_the_coupling_eV": 3.11, "valence_top_at": "Γ", "conduction_bottom_at": "Γ", "valence_spin_splitting_meV": 0, "valence_spin_splitting_coefficient_α_eV_Å": 0, "conduction_spin_splitting_meV": 0, "conduction_spin_splitting_coefficient_α_eV_Å": 0}, "structure": {"cell": {"a": 3.293, "c": 17.817}, "sites": [["Mg", "6c", 0, 0, 0.2771], ["N", "3a", 0, 0, 0], ["Cl", "3b", 0, 0, 0.5]], "relaxed_in": "r²SCAN", "starting_structure": "a calculated one from the Materials Project"}, "ground_state": {"method": "r²SCAN", "program": "dft", "energy_above_hull_meV_per_atom": 5, "magnetic_order": "none"}, "notes_on_the_results": {"notes": ["Without the coupling, neither edge is a threefold level that lies clear of the other bands, so no split-off energy is given."]}, "run_times": {"this_property": ["r²SCAN+SOC single point with band energies (4 atoms, 196 k-points, with a search for the band edges over many further k-points): 9 s on 4 vCPUs (Intel Xeon)."]}}